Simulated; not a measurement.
{"formula": "HfTaFe2", "space_group": "P4/mmm", "property": "magnetic moments under pressure", "method": {"name": "r²SCAN, from cells of slightly less and more volume with the shape and atoms relaxed, at 0 K", "program": "dft", "known_error": "In our tests of r²SCAN on three strongly magnetic metals, the net moment's fall with pressure was within 12% of the measured one in two of them, but three times too small in YFe₂, and in 29 crystals whose d ln m/d ln V was 1 or more, another meta-GGA found no magnetic order in half, and typically differed by a factor of two in the rest."}, "notes": ["The values leave out spin–orbit coupling.", "The remaining notes are on the crystal's structure and ground state.", "r²SCAN puts the magnetic metals Cr, Fe and Co too low in energy beside many of their compounds, so one that has been made can seem unstable, most of all where that element is among its competing phases.", "r²SCAN can give a metal moments that are too large, or that the real one lacks, and can choose the wrong order."], "caution": "The crystal's structure or ground state is in some doubt; see the notes after the results.", "values": {"log_moment_slope_with_log_volume": 2.11, "hydrostatic_bulk_modulus_GPa": 183}, "structure": {"cell": {"a": 3.08, "c": 6.284}, "sites": [["Hf", "1a", 0, 0, 0], ["Ta", "1b", 0, 0, 0.5], ["Fe", "2h", 0.5, 0.5, 0.2638]], "relaxed_in": "r²SCAN", "starting_structure": "a calculated one from the Alexandria database"}, "ground_state": {"method": "r²SCAN", "program": "dft", "energy_above_hull_meV_per_atom": 103, "magnetic_order": "antiferromagnetic"}, "notes_on_the_results": {"notes": ["With 2% less and more volume (steps of 0.02 in ln V), and the shape and atoms relaxed, in the same magnetic order, the pressure changes by +3.82 and −3.51 GPa, which is a bulk modulus of 183 GPa. Each 1% of volume changes a by 0.32% and c by 0.35%.", "The integral of the spin density's size, which is 0.82 μB per atom, changes by −4.16% when squeezed and by +4.26% when stretched, so d ln m/d ln V is 2.11.", "The remaining notes are on the crystal's structure and ground state.", "In its magnetic order, a distortion strains the crystal by up to 1.1%, which is averaged out in the structure that is given."]}, "run_times": {"this_property": ["r²SCAN relaxation in a fixed cell, 6 runs (8 atoms, 720 k-points, spin-polarised): from 25 s (1 step) to 39 s (3 steps) on 16 vCPUs, summing to 3.2 min."]}}